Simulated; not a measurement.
{"step": "COOH* → CO* + OH*", "face": "tetragonal MoSi₂(110)", "about": "Part of a network of reactions for the thermal atomic layer deposition of MoSi2 on itself. The slab was cut from the crystal at rev-vdW-DF2's lattice (a = 3.215, c = 7.867 Å), and is 6.8 Å thick, with its lowest 50% of atoms held and Mo and Si outermost. In rev-vdW-DF2 its surface energy is 8% above that of the lowest face that was tried, (112), at chemical potentials midway between those of the film's equilibria with its two neighbouring solids. In rev-vdW-DF2's tests of this slab with Cl, CO and an adatom, a finer k-mesh than the energies' moved an energy of adsorption by up to 0.005 eV (0.2%), a wider cell (where the site was the same) by 0.007 eV (0.3%), and more held layers by 0.04 eV (2.1%), where the percentages are of those energies' mean size. The film is taken to be this form of the crystal, though it may grow in another, or be amorphous.", "method": "Plane-wave PAW DFT in our DFT code. rev-vdW-DF2 made the structures and vibrations, from starts that learned potentials proposed, and r²SCAN+rVV10, optB88-vdW and RPBE are single points on those structures. optB88-vdW is close kin to rev-vdW-DF2, so their agreement shows little, and RPBE has no dispersion, so it binds large fragments too weakly. A star marks what is adsorbed. Each fragment is alone in its cell on a clean face, where a film that grows is crowded and rough. Energies are electronic, with no zero-point energy unless they say so. The slab is Mo28Si56, with its lowest 42 atoms held, in a cell of 1.25 nm² by 25 Å, with a dipole correction. Its k-mesh is 2×2 shifted for structures and 3×3 for energies, which are extrapolated from a Gaussian smearing of 0.2 eV. Each energy had a search for lower electronic states. rev-vdW-DF2's also tested for a magnet, and the other methods have spin only where it found one. Wavenumbers are with the slab held still, so by the reduced mass the stretch of a bond to one of its atoms is too low, by up to about half where that atom is much the lighter. Reactants and products are each at their lowest found, and apart, from runs that aren't among those timed here. Atoms count as bonded within 1.22 times the sum of their covalent radii plus 0.1 Å, and hollows of different stacking aren't told apart.", "search": "The learned potential PET-MAD began 18 scans and 40 guesses with the bonds half made, and refined the lowest, which it also tried at 24 other places. Another learned potential climbed from 32 copies of the lowest tops. DFT tried 3 of the lowest paths, and a lower one may exist. Moves between sites and conformers are taken to be faster than the step. One calculator jumped between all these structures, which is the likely cause of any warning on its trajectory's energy.", "known_errors": ["Against 15 barriers of small molecules on Ru, Rh, Ir and NiAl, derived from measurements (three are those of functionals that match molecular beams, one of them RPBE), the mean absolute error was 0.41 eV (46% of the mean size) in rev-vdW-DF2, 0.50 (55%) in r²SCAN+rVV10, 0.35 (39%) in optB88-vdW and 0.16 (18%) in RPBE. On average rev-vdW-DF2 put the 7 from the gas 0.56 eV (77%) too low, the 5 splittings on the surface 0.29 eV (31%) too low and the 3 recombinations 0.28 eV (22%) too high. In rev-vdW-DF2, 29 differences between them of over 0.2 eV (0.87 on average) were 58% off, and 86% had the right sign. So rev-vdW-DF2 missed our pass mark (0.2 eV and 25%, with differences under 50% off and 85% right in sign). RPBE met it. Trends between faces are barely tested. No measured case had a halogen, a precursor or a large ligand, or was on Mo or a silicide.", "A random 162 steps were searched again on PET-MAD alone, about three times as hard and from another seed. In rev-vdW-DF2 its top was over 0.1 eV lower (about 14% of a typical barrier) in 24, and that much higher in 11. Only 10 of the lower ones were converged saddles that lead to the products, and those were at most 0.5 eV lower.", "As a test of the program alone, VASP made r²SCAN+rVV10 single points on the same structures for 1099 steps of smaller fragments without spin. Its barriers differed from our DFT code's by a mean 0.004 eV (0.6% of their mean size), and by at most 0.03."], "outcome": "The top is a saddle that was converged on DFT's forces, with a negative curvature along its mode. DFT relaxations from its two sides gave the structures before and after it. Those could stop at 0.05 eV/Å, so either may be a shelf and no true minimum.", "top_above_the_reactants_eV": {"rev-vdW-DF2": 0.6, "r²SCAN+rVV10": 0.67, "optB88-vdW": 0.57, "RPBE": 0.53, "range": "0.14 eV, 24% of their mean size (0.10 eV without RPBE)"}, "reaction_energy_eV": {"rev-vdW-DF2": -1.25, "r²SCAN+rVV10": -1.32, "optB88-vdW": -1.29, "RPBE": -1.25, "range": "0.07 eV, 5% of their mean size (0.07 eV without RPBE)", "signs": "agree"}, "rates": {"about": "By transition-state theory, at kT/h over the highest in free energy of the top and the two sides, with no tunnelling, diffusion or count of equivalent paths. Where two fragments meet, a constant is per site, and is to be multiplied by both coverages. The adsorbate's atoms vibrate harmonically on a rigid slab, with imaginary modes and those under 50 cm⁻¹ raised to that, which understates the entropy of what is loosely bound.", "°C": [200, 300, 400], "forward": {"rev-vdW-DF2_zero_point_change_to_the_top_eV": -0.08, "rev-vdW-DF2_prefactor_over_the_top_at_300_°C_per_s": "2.7e+13", "log10_rate_constant_per_s": {"rev-vdW-DF2": [7.8, 8.9, 9.6], "r²SCAN+rVV10": [7.0, 8.2, 9.1], "optB88-vdW": [8.1, 9.1, 9.8], "RPBE": [8.5, 9.4, 10.1], "range": [1.5, 1.2, 1.0], "range_without_RPBE": [1.1, 0.9, 0.7]}}, "backward": {"rev-vdW-DF2_zero_point_change_to_the_top_eV": -0.01, "rev-vdW-DF2_prefactor_over_the_top_at_300_°C_per_s": "3.9e+12", "log10_rate_constant_per_s": {"rev-vdW-DF2": [-6.9, -3.5, -1.1], "r²SCAN+rVV10": [-8.5, -4.8, -2.2], "optB88-vdW": [-7.1, -3.7, -1.3], "RPBE": [-6.3, -3.0, -0.6], "range": [2.2, 1.8, 1.6], "range_without_RPBE": [1.6, 1.3, 1.1]}}}, "in_rev-vdW-DF2": {"apart": {"COOH*": "O to 1 Si; C to 1 Mo", "CO*": "C to 1 Mo", "OH*": "O to 1 Mo and 1 Si"}, "along_the_path": {"before": {"eV_against_the_top_on_the_structures_mesh": -0.57, "parting_C2–O3_Å": 1.33, "bonded": "O to 1 Si; C to 1 Mo"}, "top": {"eV_against_the_top_on_the_structures_mesh": 0.0, "parting_C2–O3_Å": 1.47, "bonded": "C to 1 Mo; O to 1 Si"}, "after": {"eV_against_the_top_on_the_structures_mesh": -1.8, "parting_C2–O3_Å": 3.28, "bonded": "C to 1 Mo; O to 1 Mo and 1 Si"}}, "at_the_top": {"bonds_to_the_slab_Å": {"C2–Mo(s)": [2.2], "O3–Si(s)": [2.27]}, "own_bonds_Å": {"O1–C2": 1.2, "C2–O3": 1.47, "O3–H4": 0.99}, "bader_charge_e": -0.62, "bader_charges_e": {"O1": -1.15, "C2": 1.06, "O3": -1.09, "H4": 0.55}, "work_function_eV": {"clean": 4.45, "with_it": 4.69}, "d_band_centre_of_the_bonded_atoms_when_clean_eV": -0.11, "largest_move_of_a_slab_atom_Å": 0.14, "wavenumbers_cm-1": "97i 49 100 204 236 360 473 530 714 1092 1698 3477", "structure_Å": "O1 0.00 0.00 3.10; C2 -0.60 0.28 2.09; O3 -1.99 0.71 2.26; H4 -2.29 0.57 3.19; Mo(s) -0.14 0.25 -0.06; Si(s) -2.78 0.76 0.14"}}, "run_times": ["a search for a fragment's poses with the learned potential PET-MAD (88 atoms): 319 s on 16 vCPUs (Intel Xeon).", "a search for a step's saddles with the learned potential PET-MAD (88 atoms): 2,747 s on 16 vCPUs (Intel Xeon).", "rev-vdW-DF2 search for a saddle and its ends in our DFT code, with the learned potential PET-MAD choosing the steps (88 atoms): 1,426 s on 16 vCPUs (AMD EPYC).", "rev-vdW-DF2 relaxation of a slab in our DFT code (84 atoms): 23 s on 16 vCPUs (AMD EPYC).", "rev-vdW-DF2 single point on a slab in our DFT code, with a search for lower electronic states, 3 runs (84 to 88 atoms): 23 to 313 s each on 16 vCPUs (AMD EPYC).", "r²SCAN+rVV10 single point on a slab in our DFT code, with a search for lower electronic states, 2 runs (84 to 88 atoms): 89 to 164 s each on 16 vCPUs (AMD EPYC).", "optB88-vdW single point on a slab in our DFT code, with a search for lower electronic states, 2 runs (84 to 88 atoms): 34 to 103 s each on 16 vCPUs (AMD EPYC, Intel Xeon).", "RPBE single point on a slab in our DFT code, with a search for lower electronic states, 2 runs (84 to 88 atoms): 37 to 38 s each on 16 vCPUs (AMD EPYC).", "searches for saddles and their ends with a learned potential, and not DFT (88 atoms): 18 s on one shared H100.", "rev-vdW-DF2 force constants of an adsorbate by finite differences in our DFT code (88 atoms): 272 s on 16 vCPUs (AMD EPYC)."]}